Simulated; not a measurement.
{"material": "amorphous SiO₂/largely crystalline HfO₂ with an oxide layer of 75% Zr and 25% Dy", "family": "dipole layers between amorphous silica and largely crystalline hafnia", "design": {"dopant": "Dy", "codopant": "Zr", "share": 75}, "added_cations_1e14_per_cm2": {"Dy": 1.81, "Zr": 5.44}, "method": "Learned potentials made this structure. NEP89 quenched the two films, and PET-MAD relaxed them, and then, with every mass set to 25 u, melted the middle of the stack at 5000 K, held it at 3200 K for 4.5 ps, cooled it to 1400 K in 9 ps and then to 100 K, and relaxed it. r²SCAN in our DFT code at 500 eV (PAW, Γ point, dipole correction) then relaxed it for up to 12 steps, towards 0.12 eV/Å. Atoms tagged 0 stayed where the potentials put them, and those tagged 2 moved as one body. The undoped stacks' and crystalline oxides' values were calculated beforehand in our DFT code, with the same PAW files. A threshold shift is the vacuum step of a blank, which is the same stack with a layer of HfO₂, less this stack's. The learned potential is poor for open 4f shells, so it melted Y in place of Dy, and only the DFT relaxation tells the two apart. There Dy is trivalent, with its 4f electrons held in the core, so their levels are left out of the gap.", "check_against_measurements": "This method missed its check: for six elements, differences between mean shifts were 0.32 V off, where 0.25 was allowed and predicting no change gives 0.44. That supports a large change's direction, and not its size. The other quantities are unchecked. Measured with Dy alone, in other stacks: about −0.25 V from a 1 nm cap, of which an unknown share reached the interface (Van Elshocht et al., Journal of Vacuum Science and Technology B 27, 209, 2009). No measured shift was compared for Zr.", "limits": "There is no silicon channel, gate metal or fixed charge, and the layer was put at the interface by hand. The potentials have no explicit long-range electrostatics. PET-MAD's energies favour large dipoles more than r²SCAN's do, so it probably exaggerates differences between layers. The slab's free faces can set its gap. The melt's height is fixed by an assumed volume for each oxide, which the added thickness mostly repeats.", "note": "This is one small glass. Its step scatters from glass to glass by 0.6 to 1.2 V, depending on the layer, so only the mean of many is a prediction. A state's shares are as our DFT code divides it among the atoms, and another division would give other shares.", "caution": "Some of these results are doubtful; see the notes after them.", "zero_of_the_shifts": "The blank only adds HfO₂ to HfO₂, which should shift nothing, yet its vacuum step lies 0.26 ± 0.05 V from that of the stack with no layer, for an unknown cause. So the zero of these shifts is unsure by about that much, and those from the blank were mostly more negative than the measured ones. This layer's mean shift is negative from the blank and positive from the stack with no layer, so the calculation doesn't show which way it moves a threshold.", "threshold_shift_of_all_cells_V": {"mean": -0.199, "standard_error": 0.063, "cells": 128, "mean_from_the_stack_with_no_layer": 0.065}, "r2SCAN": {"vacuum_step_hafnia_less_silica_eV": -0.732, "slab_gap_eV": 4.09, "highest_filled_state_shares": {"O": 0.96, "Si": 0.0, "Hf": 0.03, "Zr": 0.01, "Dy": 0.0}, "lowest_empty_state_shares": {"O": 0.41, "Si": 0.02, "Hf": 0.06, "Zr": 0.49, "Dy": 0.01}, "threshold_shift_V": -0.275, "largest_force_left_eV_per_angstrom": 0.083, "dopants": {"Dy": {"effective_coordination_number": 5.59, "oxygen_bond_angstrom": 2.268, "share_of_its_oxygens_on_Si": 0.31, "share_of_its_oxygens_on_Hf": 0.69}, "Zr": {"effective_coordination_number": 5.39, "oxygen_bond_angstrom": 2.095, "share_of_its_oxygens_on_Si": 0.22, "share_of_its_oxygens_on_Hf": 0.7}}, "Si_O_Si_bridges": 43, "oxygens_on_one_Si": 10, "O_O_bonds": 0}, "structure_from_the_learned_potentials": {"cell_angstrom": [10.5, 10.5, 29.0], "elements": "O Si O Si O O O O O O Si O Si O O O O Si O Si O O O Si O O Si O O O O Si Si Si O O Si O Si O O O O O O O Si Si Si O Si O Si Si O Si O O O O Si O Si Si O O O O O O Si O O Hf O O Hf Hf Hf Hf O Hf O O Hf O Hf Hf Hf Hf O Hf O O O Hf O O Hf Hf O O O O O O O O O O O Hf Hf O O O O O Hf O Hf Hf O Hf Hf O O O Hf O O O O O O O Hf O O O O O O O O O Zr O O Zr O Zr O Zr Dy Dy Zr O O O Zr O O O O O O", "tags": "01110011101001001010010001100110000011100011000111010000011110111111101121121222211212222111122112211222212212121121222121121112222112111112121111111111111111111111111", "positions_angstrom": [[3.092, 1.121, 7.499], [9.986, 7.301, 11.79], [5.213, 5.668, 9.842], [7.412, 8.416, 11.017], [2.183, 6.984, 5.707], [3.866, 6.94, 7.748], [2.099, 2.228, 9.506], [0.215, 6.817, 10.436], [3.049, 0.955, 11.601], [9.058, 6.115, 8.417], [2.996, 9.98, 10.743], [5.565, 9.463, 7.34], [1.804, 0.98, 8.464], [10.319, 4.372, 9.292], [3.583, 2.873, 5.685], [0.832, 9.074, 6.346], [8.942, 2.342, 10.29], [8.568, 6.41, 6.906], [1.998, 10.171, 9.465], [7.041, 9.083, 7.902], [3.903, 4.361, 7.982], [2.777, 6.25, 12.33], [1.005, 6.893, 8.019], [4.42, 4.039, 6.467], [9.868, 6.897, 6.017], [6.754, 9.403, 12.115], [10.406, 0.792, 13.764], [9.535, 0.22, 5.338], [8.294, 2.97, 7.967], [3.181, 3.715, 11.435], [4.555, 9.778, 10.431], [8.001, 0.454, 5.871], [0.483, 0.132, 6.073], [3.167, 1.306, 5.894], [6.786, 10.088, 5.133], [8.024, 4.979, 6.284], [2.298, 5.06, 11.337], [6.948, 6.901, 11.182], [10.067, 4.706, 12.884], [7.524, 7.674, 7.148], [7.779, 2.079, 5.692], [0.487, 0.898, 7.519], [7.157, 8.97, 9.507], [5.268, 3.613, 17.838], [7.997, 10.326, 7.4], [5.934, 3.531, 6.674], [3.774, 6.914, 6.104], [8.793, 3.665, 9.373], [3.292, 2.332, 10.626], [2.567, 8.83, 11.767], [7.532, 3.424, 6.616], [9.253, 6.081, 12.54], [3.947, 5.738, 8.855], [5.308, 9.598, 5.743], [4.627, 8.132, 5.392], [0.841, 7.464, 6.495], [4.285, 0.281, 5.326], [7.616, 4.558, 10.095], [8.999, 8.489, 11.389], [0.595, 7.786, 12.913], [8.791, 2.141, 11.873], [4.343, 5.45, 5.64], [0.049, 6.007, 9.041], [6.443, 5.381, 10.901], [8.965, 3.551, 12.65], [4.981, 10.216, 17.503], [0.814, 4.621, 11.822], [2.582, 5.64, 9.816], [10.101, 1.249, 12.263], [1.712, 0.873, 5.261], [2.263, 7.682, 12.846], [10.138, 1.966, 14.865], [3.768, 3.167, 21.861], [8.891, 3.057, 19.663], [2.722, 4.962, 20.233], [8.968, 8.413, 23.815], [5.508, 4.321, 14.276], [10.265, 3.162, 23.443], [2.354, 8.415, 22.342], [5.017, 3.163, 23.445], [6.489, 10.163, 22.053], [3.948, 10.269, 19.581], [5.014, 1.505, 19.45], [9.017, 6.662, 21.857], [9.251, 1.373, 16.752], [8.968, 1.415, 23.815], [10.265, 6.662, 23.443], [10.266, 10.162, 23.444], [7.602, 1.413, 22.339], [3.341, 1.359, 14.498], [2.776, 6.614, 18.311], [1.463, 4.802, 18.608], [0.124, 4.728, 14.378], [9.017, 10.162, 21.858], [3.719, 8.416, 23.818], [4.233, 3.372, 19.648], [4.047, 5.463, 14.771], [3.719, 4.919, 23.819], [2.353, 4.916, 22.343], [4.081, 6.812, 19.835], [2.362, 2.869, 13.893], [0.909, 4.913, 23.865], [3.719, 1.416, 23.818], [8.969, 4.914, 23.816], [1.24, 6.665, 22.054], [7.738, 8.439, 20.259], [9.019, 3.163, 21.857], [6.162, 8.412, 23.863], [0.13, 6.358, 18.813], [6.49, 3.162, 22.054], [10.109, 8.716, 19.451], [5.016, 10.162, 23.444], [1.189, 3.399, 15.421], [5.106, 8.486, 19.407], [6.161, 1.412, 23.866], [6.719, 4.838, 15.712], [1.24, 3.163, 22.056], [1.24, 10.165, 22.055], [7.603, 4.913, 22.34], [7.394, 1.432, 12.306], [2.352, 1.414, 22.344], [6.278, 5.35, 17.574], [7.803, 1.422, 20.304], [7.602, 8.413, 22.34], [8.736, 10.194, 19.714], [1.945, 4.953, 16.525], [2.46, 1.21, 20.151], [3.768, 10.164, 21.86], [5.016, 6.662, 23.443], [6.489, 6.662, 22.053], [3.768, 6.666, 21.859], [7.738, 10.208, 17.941], [2.583, 8.372, 20.24], [0.911, 8.413, 23.867], [9.315, 10.077, 14.124], [0.196, 3.744, 19.628], [8.852, 6.809, 19.664], [6.713, 8.899, 15.51], [5.08, 0.367, 13.545], [0.911, 1.412, 23.867], [5.289, 5.262, 19.594], [6.161, 4.912, 23.865], [4.942, 2.55, 15.024], [10.024, 1.156, 18.967], [1.393, 7.728, 16.623], [0.256, 2.814, 17.146], [5.532, 0.61, 11.593], [8.015, 2.702, 17.838], [8.065, 4.919, 20.059], [1.321, 8.243, 18.579], [2.689, 3.122, 18.429], [6.302, 8.747, 17.514], [0.1, 10.388, 16.767], [1.522, 1.389, 18.231], [6.01, 1.698, 17.242], [0.592, 8.957, 15.136], [3.114, 6.581, 16.117], [7.578, 6.876, 18.07], [2.4, 10.012, 18.243], [1.402, 0.168, 13.991], [7.148, 10.248, 14.203], [2.464, 1.6, 16.233], [4.874, 2.114, 10.368], [2.656, 7.933, 14.392], [5.036, 6.852, 17.067], [7.522, 1.131, 15.588], [6.013, 4.709, 12.316]]}, "structure_after_r2SCAN": {"cell_angstrom": [10.5, 10.5, 29.0], "elements": "O Si O Si O O O O O O Si O Si O O O O Si O Si O O O Si O O Si O O O O Si Si Si O O Si O Si O O O O O O O Si Si Si O Si O Si Si O Si O O O O Si O Si Si O O O O O O Si O O Hf O O Hf Hf Hf Hf O Hf O O Hf O Hf Hf Hf Hf O Hf O O O Hf O O Hf Hf O O O O O O O O O O O Hf Hf O O O O O Hf O Hf Hf O Hf Hf O O O Hf O O O O O O O Hf O O O O O O O O O Zr O O Zr O Zr O Zr Dy Dy Zr O O O Zr O O O O O O", "tags": "01110011101001001010010001100110000011100011000111010000011110111111101121121222211212222111122112211222212212121121222121121112222112111112121111111111111111111111111", "positions_angstrom": [[3.092, 1.121, 7.499], [10.02, 7.278, 11.753], [5.239, 5.663, 9.804], [7.453, 8.377, 10.987], [2.183, 6.984, 5.707], [3.866, 6.94, 7.748], [2.095, 2.224, 9.497], [0.25, 6.797, 10.408], [3.098, 0.921, 11.533], [9.058, 6.115, 8.417], [3.035, 9.953, 10.671], [5.565, 9.463, 7.34], [1.804, 0.98, 8.464], [10.356, 4.366, 9.226], [3.583, 2.873, 5.685], [0.832, 9.074, 6.346], [9.043, 2.312, 10.198], [8.568, 6.41, 6.906], [2.004, 10.154, 9.426], [7.041, 9.083, 7.902], [3.903, 4.361, 7.982], [2.789, 6.194, 12.297], [1.005, 6.893, 8.019], [4.42, 4.039, 6.467], [9.868, 6.897, 6.017], [6.758, 9.336, 12.073], [10.497, 0.757, 13.628], [9.535, 0.22, 5.338], [8.294, 2.97, 7.967], [3.25, 3.702, 11.354], [4.585, 9.748, 10.324], [8.001, 0.454, 5.871], [0.483, 0.132, 6.073], [3.167, 1.306, 5.894], [6.786, 10.088, 5.133], [8.024, 4.979, 6.284], [2.322, 5.014, 11.293], [7.008, 6.86, 11.113], [10.091, 4.661, 12.799], [7.524, 7.674, 7.148], [7.779, 2.079, 5.692], [0.487, 0.898, 7.519], [7.182, 8.984, 9.499], [5.368, 3.649, 17.656], [7.997, 10.326, 7.4], [5.934, 3.531, 6.674], [3.774, 6.914, 6.104], [8.838, 3.657, 9.339], [3.33, 2.307, 10.571], [2.616, 8.767, 11.651], [7.532, 3.424, 6.616], [9.285, 6.043, 12.47], [3.947, 5.738, 8.855], [5.308, 9.598, 5.743], [4.627, 8.132, 5.392], [0.841, 7.464, 6.495], [4.285, 0.281, 5.326], [7.653, 4.522, 10.061], [9.038, 8.472, 11.356], [0.651, 7.752, 12.854], [8.88, 2.088, 11.769], [4.343, 5.45, 5.64], [0.057, 6.0, 9.019], [6.477, 5.351, 10.843], [9.001, 3.496, 12.56], [5.092, 10.236, 17.36], [0.836, 4.554, 11.737], [2.586, 5.638, 9.791], [10.208, 1.216, 12.124], [1.712, 0.873, 5.261], [2.32, 7.654, 12.761], [10.246, 1.954, 14.696], [3.889, 3.222, 21.639], [9.012, 3.102, 19.456], [2.834, 5.009, 20.017], [9.09, 8.468, 23.593], [5.609, 4.278, 14.201], [10.387, 3.217, 23.221], [2.475, 8.47, 22.12], [5.139, 3.218, 23.223], [6.61, 10.218, 21.831], [4.064, 10.301, 19.372], [5.124, 1.544, 19.265], [9.139, 6.717, 21.635], [9.34, 1.384, 16.576], [9.089, 1.47, 23.593], [10.386, 6.717, 23.221], [10.388, 10.217, 23.222], [7.724, 1.468, 22.118], [3.418, 1.337, 14.358], [2.892, 6.648, 18.112], [1.575, 4.848, 18.402], [0.162, 4.702, 14.281], [9.139, 10.217, 21.636], [3.841, 8.471, 23.596], [4.325, 3.399, 19.444], [4.184, 5.462, 14.66], [3.84, 4.974, 23.597], [2.474, 4.971, 22.122], [4.211, 6.84, 19.62], [2.479, 2.862, 13.742], [1.031, 4.968, 23.643], [3.84, 1.471, 23.596], [9.09, 4.969, 23.594], [1.362, 6.72, 21.832], [7.841, 8.499, 20.024], [9.14, 3.218, 21.635], [6.283, 8.467, 23.641], [0.25, 6.409, 18.605], [6.612, 3.217, 21.832], [10.229, 8.749, 19.291], [5.138, 10.217, 23.222], [1.298, 3.404, 15.266], [5.234, 8.526, 19.25], [6.282, 1.468, 23.644], [6.847, 4.842, 15.58], [1.361, 3.218, 21.834], [1.361, 10.22, 21.833], [7.725, 4.968, 22.118], [7.491, 1.35, 12.165], [2.474, 1.469, 22.122], [6.449, 5.352, 17.454], [7.918, 1.468, 20.085], [7.724, 8.468, 22.118], [8.859, 10.245, 19.512], [2.049, 4.987, 16.325], [2.586, 1.278, 19.945], [3.889, 10.219, 21.638], [5.138, 6.717, 23.221], [6.61, 6.717, 21.831], [3.89, 6.721, 21.637], [7.851, 10.283, 17.74], [2.713, 8.411, 20.026], [1.032, 8.468, 23.645], [9.381, 10.068, 13.982], [0.318, 3.776, 19.411], [8.99, 6.874, 19.456], [6.779, 8.919, 15.384], [5.154, 0.393, 13.392], [1.032, 1.467, 23.645], [5.413, 5.282, 19.439], [6.282, 4.967, 23.643], [5.022, 2.514, 14.946], [10.131, 1.202, 18.767], [1.502, 7.736, 16.464], [0.353, 2.83, 16.961], [5.611, 0.574, 11.454], [8.124, 2.754, 17.64], [8.178, 4.975, 19.801], [1.43, 8.283, 18.393], [2.79, 3.167, 18.206], [6.428, 8.76, 17.393], [0.162, 10.368, 16.604], [1.625, 1.436, 18.051], [6.121, 1.722, 17.081], [0.635, 8.937, 15.009], [3.25, 6.609, 15.97], [7.731, 6.942, 17.855], [2.501, 10.056, 18.057], [1.486, 0.128, 13.863], [7.223, 10.257, 14.076], [2.53, 1.592, 16.071], [4.902, 2.081, 10.266], [2.768, 7.961, 14.273], [5.182, 6.852, 16.959], [7.61, 1.177, 15.405], [6.059, 4.66, 12.24]]}, "notes_on_the_results": {"known_limit": "Where our DFT code holds a lanthanide's 4f shell in the core, it uses pslibrary's PAW files with an added f projector. That projector was set by agreement with VASP, so a repeat in VASP isn't wholly independent. "}, "run_times": ["melt and quench of 2 cells with the learned potential PET-MAD, 64 runs (167 atoms): 2,020 to 5,222 s each on 4 vCPUs (AMD EPYC, Intel Xeon).", "r²SCAN relaxation in our DFT code, 128 runs (167 atoms): 122 to 805 s each on 16 vCPUs (AMD EPYC, Intel Xeon).", "HSE06 single point in our DFT code, 4 runs (167 atoms): 458 to 646 s each on 16 vCPUs (AMD EPYC)."]}